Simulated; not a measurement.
{"formula": "Y2PtCu", "space_group": "Pmn2_1", "property": "electric field gradients and quadrupole couplings", "method": {"name": "r²SCAN", "program": "dft", "known_error": "These runs use's own PAW data, which differ from the ground state's."}, "notes": ["The gradients are for atoms at rest. Vzz is the tensor's principal value of largest size. A coupling is the size of eQVzz/h, for the isotope's tabulated quadrupole moment Q (Stone, IAEA, INDC(NDS)-0833, 2021). A site's number counts its element's sites in the structure's order.", "Spin–orbit coupling is left out, which can move the gradients at and beside Pt. In our tests it moved some heavy elements' by next to nothing, and Bi's in Bi₂Se₃ by over half.", "We haven't compared a gradient at Pt with measurement, so the known error doesn't cover it."], "caution": "Some of these results are doubtful; see the notes after them.", "values": {"sites": {"Y1": {"Vzz_1e21_V_per_m2": -3.15, "asymmetry": 0.5}, "Y2": {"Vzz_1e21_V_per_m2": 7.47, "asymmetry": 0.68}, "Pt": {"Vzz_1e21_V_per_m2": -19.8, "asymmetry": 0.65, "Vzz_axis": "along a"}, "Cu": {"Vzz_1e21_V_per_m2": -4.97, "asymmetry": 0.59, "isotope": "63Cu", "quadrupole_coupling_size_MHz": 26.5, "highest_NQR_line_MHz": 14.0}}}, "structure": {"cell": {"a": 4.452, "b": 7.141, "c": 5.491}, "sites": [["Y", "2a", 0, 0.0627, 0], ["Y", "2a", 0, 0.5706, 0.2239], ["Pt", "2a", 0, 0.2161, 0.4973], ["Cu", "2a", 0, 0.7105, 0.7275]], "relaxed_in": "r²SCAN", "starting_structure": "a calculated one from the Open Quantum Materials Database"}, "ground_state": {"method": "r²SCAN", "program": "dft", "energy_above_hull_meV_per_atom": 0, "magnetic_order": "none"}, "notes_on_the_results": {"notes": ["By Löwdin's projections in the DFT code, Pt's d orbitals hold 9.05 electrons, and dxy + dx²−y² − (dxz + dyz)/2 − dz² is +0.01, with z along the axis of Vzz. These counts move charge from anions to cations, so they compare only between sites with like neighbours, and to about 0.03 electron. A positive imbalance makes Vzz more positive, but uneven p orbitals, which aren't counted, often outweigh it.", "The gradient at Pt is what is left of large parts that cancel.", "At Y1, Y2 and Cu, a coarser mesh of k-points may change the gradient by up to a quarter, or by 0.04 × 10²¹ V/m² where it is small."]}, "run_times": {"this_property": ["r²SCAN single point with electric field gradients (8 atoms, 2,288 k-points): 2.1 min on 4 vCPUs (Intel Xeon).", "r²SCAN single point with electric field gradients on a coarser k-mesh as a check (8 atoms, 1,078 k-points): 92 s on 4 vCPUs (Intel Xeon).", "r²SCAN single point (8 atoms, 480 k-points): 69 s on 4 vCPUs (AMD EPYC).", "Together these used 19 vCPU-minutes."]}}